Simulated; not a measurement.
{"formula": "Ga2TeS2", "space_group": "Cc", "property": "point defect", "of": {"defect": "Si on Ga's site", "site": ["Ga", "4a", 0, 0.0707, 0]}, "method": {"name": "r²SCAN+rVV10 supercell at one k-point, searched from several starting structures in PBEsol, corrected for its size, and set against HSE06's band edges", "program": "VASP 6.6.1, with our DFT code for the band edges and the permittivity, and pydefect 0.10.1 for the correction"}, "notes": ["Charges from +1 to −1 were calculated, in a supercell of 50 atoms whose images lie 10.5 Å apart. There, at one mean-value k-point, away from Γ, VASP relaxed 13 defect structures with PBEsol, and then, with r²SCAN+rVV10, the best at each charge that the defect held. A relaxation stops, often at its first step in the second functional, once it is predicted to gain under 4 meV more in the first or 8 meV in the second, and that gain is counted. One that runs out of steps may have up to 50 meV left. The size correction (after Kumagai and Oba) uses a static permittivity of 9.4 to 14.1 by axis. Of two sites it is on the one that is lowest at a charge of +1, by 0.06 eV in PBEsol. Its other charges were started only there, and on another site its levels may differ.", "The remaining notes are on the crystal's structure and ground state.", "The gap in r²SCAN+rVV10 is typically 20 to 30% too narrow, by our tests.", "With spin–orbit coupling a gap in r²SCAN+rVV10 is usually too narrow, so it needn't be nearer the real one than the gap without."], "caution": "Some of these results are doubtful; see the notes after them.", "structure": {"cell": {"a": 11.956, "b": 6.483, "c": 7.385, "beta": 119.77}, "sites": [["Ga", "4a", 0, 0.0707, 0], ["Ga", "4a", 0.1481, 0.4065, 0.4809], ["Te", "4a", 0.3529, 0.3598, 0.0979], ["S", "4a", 0.0313, 0.4126, 0.1149], ["S", "4a", 0.1877, 0.0886, 0.6061]], "relaxed_in": "r²SCAN+rVV10", "starting_structure": "a calculated one from the Open Quantum Materials Database"}, "values": {"host_band_gap_eV": 2.53, "stable_charges": [1, -1], "further_charges_may_be_stable": true, "transition_levels": [{"charges": "+1/-1", "above_valence_band_eV": 2.04, "below_conduction_band_eV": 0.49}], "formation_energy_with_fermi_level_at_valence_band_top_eV": {"+1": -0.47, "-1": 3.62}, "formation_energy_with_fermi_level_in_mid_gap_eV": 0.8, "growth_for_these_energies": {"favours_the_defect": "most", "chemical_potentials_from_elements_at_0_K_eV": {"Si": -0.43, "Ga": -0.67}, "in_equilibrium_with": ["the phases into which the crystal would decompose, in its place", "solid Ga₂S₃ from the Materials Project", "solid Ga₂Te₃ from the Materials Project", "solid Ga₇Te₁₀ from the Materials Project", "solid SiS₂ from the Materials Project"]}}, "ground_state": {"method": "r²SCAN+rVV10", "program": "our DFT code", "energy_above_hull_meV_per_atom": 58, "magnetic_order": "none"}, "notes_on_the_results": {"notes": ["Aligned by the mean electrostatic potential, HSE06's valence-band top lies 0.32 eV below r²SCAN+rVV10's, and its conduction-band bottom 0.24 eV above r²SCAN+rVV10's, whose gap is 1.97 eV with the supercell's settings. These values leave out spin–orbit coupling, which narrows the ground state's gap by 0.11 eV. Unless it is said below, a deep level stays put while those edges move, so its depth changes by that edge's shift.", "The level (+1/−1) takes more than one electron at once, but there the charge 0 lies 0.04 eV higher with its electron self-trapped (and its self-interaction taken out), so near that a negative U isn't shown.", "At a charge of +1, it has 2 S at 2.09 to 2.18 Å and 2 Te at 2.52 to 2.56 Å, where Ga had 2 S at 2.23 to 2.34 Å and 2 Te at 2.60 to 2.63 Å. At a charge of −1, it has 1 S at 2.20 Å and 2 Te at 2.59 to 2.64 Å, where Ga had 2 S at 2.23 to 2.34 Å and 2 Te at 2.60 to 2.63 Å (of which 1 S is now 4.13 Å away), and lies 1.8 Å off the site.", "These energies put the crystal 40 meV per atom above its competing phases of other formulas, so it is taken as level with them, which narrows the chemical potentials' range or fixes them.", "The following capture's numbers are only for information, and aren't settled, since one of its two states is never stable. At a charge of 0 the defect can capture a hole from the valence-band top, which frees 2.08 eV. The atoms then move, by 5.0 amu^½ Å in mass-weighted distance, and give 0.68 eV to phonons, so the emission peaks at 1.40 eV. Of that relaxation, 0.08 eV is the correction for the cell's size, mostly for the ions' polarisation beyond it. The motion and its forces are only those within the cell. By the forces that set off that motion, the phonons' mean energy is 26 meV, and so the Huang–Rhys factor is 27. That makes the band 0.31 eV wide at half its height in the cold, and 0.46 eV at 300 K. The two states' parabolas cross 0.72 eV up, which is the classical barrier to capture without light. Any error in HSE06's gap passes into these energies. This capture is at the level (+1/0), 2.08 eV above the valence-band top and 0.44 eV below the conduction-band bottom. That isn't among the levels above, since the state at a charge of 0 misses being stable by 0.04 eV where it comes nearest. In that state the electron traps itself. 26% of its orbital is on one Si, with 21% on one Te and 13% on one S nearby. The Si's 2 bonds to S, of 2.09 to 2.18 Å, lengthen by between 0.06 and 0.19 Å, and its 2 bonds to Te, of 2.52 to 2.56 Å, lengthen by between 0.09 and 0.15 Å. The Si moves 0.19 Å relative to those neighbours.", "With the Fermi level at the valence-band top, the formation energy is 1.62 eV at a charge of 0. By these runs that charge is never stable.", "With the Fermi level less than 0.47 eV above the valence-band top its energy is below zero, so it would form until it had pushed the Fermi level back.", "Only the nearest neighbours are listed, so longer bonds may be left out. HSE06 often makes so wide a gap too narrow, by a few tenths of an eV or, in the widest, by over 2 eV, so levels may lie further from one edge or both than is given, and one just inside the true gap may be missed. The edges' error also passes into the formation energies of charged states, and of those with a shallow or localised carrier.", "The remaining notes are on the crystal's structure and ground state.", "The crystal lies 58 meV per atom above another structure of this formula, one from the Materials Project in space group I4_1md."], "on_the_method": {"known_error": "Twenty donors' levels were 0.15 eV from measured ones on average, but the seven deeper than 0.1 eV were 0.4 off and the worst 1.4; formation energies were 0.5 eV off for Schottky and Frenkel pairs, nearly all in halides, and a like calculation of neutral oxygen vacancies was 0.8 eV off."}}, "run_times": {"this_property": ["Our DFT code, r²SCAN single point, 2 runs (10 atoms): 8 s (36 k-points) and 23 s (180 k-points) on 4 vCPUs (AMD EPYC).", "Our DFT code, r²SCAN single point with band energies (10 atoms, 36 k-points, bands at 90 k-points): 10 s on 16 vCPUs (AMD EPYC).", "Our DFT code, r²SCAN single point with band energies, 3 runs (10 atoms): from 8 s (36 k-points, bands at 5 k-points) to 23 s (100 k-points, bands at 4 k-points) on 4 vCPUs, summing to 42 s.", "Our DFT code, HSE06 single point with band energies (10 atoms, 36 k-points, bands at 1 k-point): 84 s on 16 vCPUs (Intel Xeon).", "Our DFT code, r²SCAN DFPT Γ-point phonons, permittivity and Born charges with their ground state (10 atoms, 60 k-points, further k-points of its own for the field's response): 44 s on 16 vCPUs (AMD EPYC).", "pydefect, finite-size charge corrections, 20 runs: 2 to 4 s each on 4 vCPUs, summing to 52 s.", "Its runs, timed or not, include those on the perfect crystal, and any on an element, but not those behind its hull of competing phases."]}}